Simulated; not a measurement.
{"formula": "BaCa3(CO3)4", "space_group": "R32", "property": "dielectric response", "method": {"name": "r²SCAN perturbation theory, at 0 K", "program": "dft", "known_error": "In our tests against measurements, in r²SCAN, electronic permittivities of main-group and closed-shell compounds were typically 4% too high (65 crystals)."}, "notes": ["The indices and the reflectance, at normal incidence, hold well below the gap and above the vibrations, and the polarisability is by Clausius and Mossotti's relation. A single permittivity is a mean over directions, and the single index and the reflectance follow from the mean electronic permittivity. The principal indices are listed lowest first, and the birefringence is their spread.", "Tensors have x along a and y in the plane of a and b, and a Born tensor is that of the atom at its site's listed position, with a row for each direction of the field. An element's sites are numbered in the structure's order.", "The listed frequencies are harmonic, at Γ and transverse, with each degenerate set given once, and a negative one is imaginary. Stability away from Γ wasn't calculated.", "The remaining notes are on the crystal's structure and ground state.", "The gap in r²SCAN is typically 20 to 30% too narrow, by our tests."], "caution": "Some of these results are doubtful; see the notes after them.", "structure": {"cell": {"a": 10.248, "c": 8.893}, "sites": [["Ba", "3a", 0, 0, 0], ["Ca", "9d", 0.5388, 0, 0], ["C", "3b", 0, 0, 0.5], ["C", "9e", 0.4599, 0, 0.5], ["O", "9e", 0.5864, 0, 0.5], ["O", "9e", 0.8742, 0, 0.5], ["O", "18f", 0.003, 0.2089, 0.8165]], "relaxed_in": "r²SCAN", "starting_structure": "a calculated one from the Alexandria database"}, "values": {"static_permittivity": null, "electronic_permittivity": 2.61, "ionic_permittivity": null, "refractive_index": 1.62, "principal_refractive_indices": [1.507, 1.669, 1.669], "birefringence": 0.161, "reflectance_below_the_gap": 0.056, "electronic_polarisability_Å3_per_formula_unit": 22.5, "static_permittivity_tensor": null, "electronic_permittivity_tensor": [[2.79, 0, 0], [0, 2.79, 0], [0, 0, 2.27]], "born_charges_e": [{"site": "Ba", "mean": 2.62, "tensor": [[2.61, 0, 0], [0, 2.61, 0], [0, 0, 2.63]]}, {"site": "Ca", "mean": 2.51, "tensor": [[2.56, 0, 0], [0, 2.53, 0.02], [0, 0.06, 2.43]]}, {"site": "C1", "mean": 2.3, "tensor": [[3.3, 0, 0], [0, 3.3, 0], [0, 0, 0.29]]}, {"site": "C2", "mean": 2.26, "tensor": [[3.11, 0, 0], [0, 3.34, 0.41], [0, 0.24, 0.32]]}, {"site": "O1", "mean": -1.61, "tensor": [[-2.63, 0, 0], [0, -1.26, -0.14], [0, -0.12, -0.93]]}, {"site": "O2", "mean": -1.6, "tensor": [[-2.72, 0, 0], [0, -1.15, -0.22], [0, -0.17, -0.92]]}, {"site": "O3", "mean": -1.6, "tensor": [[-1.54, -0.58, -0.32], [-0.62, -2.32, -0.08], [-0.3, 0, -0.94]]}], "infrared_active_frequencies_cm-1": [-44, 25, 88, 97, 100, 120, 133, 157, 165, 173, 191, 215, 225, 253, 265, 283, 297, 301, 319, 688, 697, 704, 712, 855, 862, 865, 1104, 1407, 1429, 1475, 1483], "permittivity_that_each_adds": null, "other_optical_frequencies_cm-1": [100, 220, 333, 699, 1093, 1106, 1432], "highest_polar_longitudinal_frequency_cm-1": 1577}, "ground_state": {"method": "r²SCAN", "program": "dft", "energy_above_hull_meV_per_atom": 21, "magnetic_order": "none"}, "notes_on_the_results": {"notes": ["The static permittivity is too unsure to count as a result. A vibration at Γ is imaginary, at 44i cm⁻¹, so in r²SCAN the crystal would distort, unless zero-point motion or heat holds it. The ions' response holds only at a minimum. Moving the atoms along the vibration at 44i cm⁻¹ would lower the space group to R3. From the electrons and the real vibrations alone, the static permittivity would be 12.0 in the plane of a and b and 5.53 along c, with a mean of 9.83. That leaves out a polar vibration that came out imaginary or at zero, so a real crystal's value may be far higher for a field along that vibration's dipole.", "The lowest optical vibration's kinetic energy is 54% O, 32% Ba and 11% Ca, and the highest one's 73% C and 27% O.", "By site, the lowest vibration's kinetic energy is 32% Ba, 29% O3, 19% O1 and 11% Ca."]}, "run_times": {"this_property": ["r²SCAN DFPT Γ-point phonons, permittivity and Born charges with their ground state (20 atoms, 54 k-points, further k-points of its own for the field's response): 68 s on 16 vCPUs (Intel Xeon)."]}}